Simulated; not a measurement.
{"formula": "BaCl2", "space_group": "P-62m", "property": "electric field gradients and quadrupole couplings", "method": {"name": "r²SCAN+rVV10", "program": "dft", "known_error": "In our tests on 74 crystals, 83 quadrupole couplings of various elements lay typically 10% from the measured ones, and within 25% four times in five, though small ones can be far off."}, "notes": ["The gradients are for atoms at rest. Vzz is the tensor's principal value of largest size. A coupling is the size of eQVzz/h, for the isotope's tabulated quadrupole moment Q (Stone, IAEA, INDC(NDS)-0833, 2021). A site's number counts its element's sites in the structure's order.", "The remaining notes are on the crystal's structure and ground state.", "The gap of a halide in r²SCAN+rVV10 is typically 25 to 35% too narrow, by our tests."], "caution": "Some of these results are doubtful; see the notes after them.", "structure": {"cell": {"a": 8.052, "c": 4.613}, "sites": [["Ba", "1a", 0, 0, 0], ["Ba", "2d", "1/3", "2/3", 0.5], ["Cl", "3f", 0.4109, 0, 0], ["Cl", "3g", 0.7439, 0, 0.5]], "relaxed_in": "r²SCAN+rVV10", "starting_structure": "a calculated one from the Materials Project"}, "values": {"sites": {"Ba1": {"Vzz_1e21_V_per_m2": -6.5, "asymmetry": 0.0, "isotope": "137Ba", "quadrupole_coupling_size_MHz": 37.1, "highest_NQR_line_MHz": 18.5}, "Ba2": {"Vzz_1e21_V_per_m2": 8.29, "asymmetry": 0.0, "isotope": "137Ba", "quadrupole_coupling_size_MHz": 47.3, "highest_NQR_line_MHz": 23.7}, "Cl1": {"Vzz_1e21_V_per_m2": -3.06, "asymmetry": 0.72, "Vzz_axis": "at right angles to c (towards a neighbouring Ba)", "isotope": "35Cl", "quadrupole_coupling_size_MHz": 6.05, "highest_NQR_line_MHz": 3.28}, "Cl2": {"Vzz_1e21_V_per_m2": 0.78, "asymmetry": 0.82, "Vzz_axis": "at right angles to c", "isotope": "35Cl", "quadrupole_coupling_size_MHz": 1.54, "highest_NQR_line_MHz": 0.852}}}, "ground_state": {"method": "r²SCAN+rVV10", "program": "dft", "energy_above_hull_meV_per_atom": 0, "magnetic_order": "none"}, "notes_on_the_results": {"notes": ["By Löwdin's projections, Cl1's p orbital along the axis of Vzz holds 1.86 electrons, and the two across it 1.83 each on average; Cl2's p orbital along the axis of Vzz holds 1.81 electrons, and the two across it 1.83 each on average. These counts move charge from anions to cations, so they compare only between sites with like neighbours, and to about 0.03 electron. In our tests an imbalance of under 0.2 electron followed the gradient poorly.", "Where the asymmetry is near 1, Vzz's sign and axis say little."]}, "run_times": {"this_property": ["r²SCAN+rVV10 single point with electric field gradients (9 atoms, 200 k-points): 17 s on 4 vCPUs (AMD EPYC).", "r²SCAN+rVV10 single point (9 atoms, 200 k-points): 20 s on 4 vCPUs (AMD EPYC).", "Together these used 2.5 vCPU-minutes."]}}